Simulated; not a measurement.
{"property": "XPS core-level shifts at a defect", "host": "monoclinic HfO₂", "formula": "HfO2", "space_group": "P2_1/c", "defect": "Si on a site of Hf next to an interstitial Cu", "symbol": "Si_Hf–Cu_i(+1)", "charge": 1, "series": ["Core-level shifts of Si in monoclinic HfO₂", "Core-level shifts of Cu in monoclinic HfO₂", "Core-level shifts of the host's atoms around a guest on a site of Hf next to an interstitial Cu in monoclinic HfO₂"], "method": "Every value is calculated by DFT, and not measured, in the plane-wave PAW program VASP 6.6.1. The cell has 144 sites, on a lattice from r²SCAN in our DFT code, with one mean-value k-point, a cutoff of 410 eV, a finer grid for the density than usual and the PAW files Cu, Hf_sv_GW, O and Si_GW. The start is the lowest state of this charge in an earlier search of many sites, shapes and spins, in r²SCAN and HSE06. Its relaxation is in the meta-GGA r²SCAN, as a closed shell. That state's bonds, charges and core levels are used to choose at most three atoms, within 5.5 Å of the defect. On that structure, r²SCAN, the screened hybrid HSE06 and the GGA PBEsol give each one's binding energy as the difference of two total energies (ΔSCF), without and with a whole core hole. Its electron leaves the cell, the valence electrons relax, and the atoms and the other core electrons are held. The hole has no spin, and there is no spin–orbit coupling. Such an energy holds a constant of the PAW file, so only its shift is given, from a reference in the same supercell. Our own code aligns each cell with the perfect one by its far atoms' core levels, and takes out the potential of a charged defect's images, as Kumagai and Oba's point charges (Phys. Rev. B 89, 195205) in the crystal's calculated static permittivity. Bader charges are from critic2, with the smooth valence density summed in the whole density's basins, so they can differ from all-electron ones. The warm-ups start from neutral atoms' density, which in a charged cell draws a harmless warning from VASP's mixer (BRMIX).", "definitions": "A positive shift is to a higher binding energy. It's that between two peaks of one sample, with one Fermi level, in the limit of few defects. A defect that moves the Fermi level also moves all the peaks together, which isn't counted. A charged defect's own potential is counted, with no screening by free carriers or by a nearby defect of the other sign. The initial-state part is from the Kohn–Sham core level in the ground state, and the screening part is the rest, which is negative where the electrons screen the hole better than at the reference. The final state is the one that an SCF with a closed shell reached, and there are no satellites, widths or intensities. Few atoms lie beside a dilute defect, so a shift doesn't show that its peak could be seen. A small v is a vacancy.", "lab_check": "This method missed its lab check, whose mark was a mean miss of 25%. On 36 shifts of a host's atom with one or two known bonds changed, r²SCAN's mean miss was 0.63 eV, or 56% of the measured shifts' mean size (59% in HSE06 and 52% in PBEsol). Of the 34 that were measured at 0.3 eV or more, it gave 33 the right sign and 1 almost no shift, but it gave the smaller shift of Si–H in silicon the wrong sign. All are lines of O, C, Si, Ge or As, so no metal's line was checked, and none was measured at a lone defect in a bulk crystal. They are of the same bond at a surface, at an interface or in a film, where its strain, screening and charge differ. Our shift was too large in 13 of the 14 where our defect was charged (mostly O–H), and too small in 15 of the 22 where it was neutral. On 6 shifts between two forms of a guest, mostly in heavily doped or implanted samples, r²SCAN's mean miss was 2.55 eV (89%), with every sign right. Most of that miss is from two shifts in SiO₂ between forms of opposite charge, which it made about 2.5 times too large.", "known_error": "In our tests in r²SCAN, a cell about twice as large moved 35 shifts at 16 charged defects by a mean 0.02 eV (1.5% of their mean size) and at most 0.08, and 12 shifts at 6 neutral ones by a mean 0.04 eV (6%) and at most 0.15, at a deep defect in silicon. A cutoff of 600 eV with harder PAW files for the light elements moved 20 shifts by a mean 0.01 eV (0.7%). Like atoms' core levels in the perfect cells differ by up to 0.04 eV, and mostly by under 0.01, so a shift of under 0.1 eV means little. Searching 61 defects again, with three times the random moves, found a lower state at 7 of their 183 stable charges (4%).", "notes": ["In our tests on a few gas molecules, the frozen core of this PAW file for Si made Si 2p shifts about 10% larger than all-electron ΔSCF's in PySCF with bonds to F or Cl, and about 20% with bonds to O."], "lines": [{"line": "Si 2p", "atom": "Si1", "which": "the defect's own Si", "neighbours_in_r²SCAN": "5 O at 1.67 to 1.89 Å and 1 Cu at 2.34 Å", "Bader_charge_in_r²SCAN_e": 3.11, "against": "the line of Si_Hf(0) in the same crystal", "shift_eV": {"r²SCAN": 0.18, "HSE06": 0.27, "PBEsol": 0.19}, "agreement_between_methods": "The three methods agree on the sign. They span 0.09 eV, or 42% of their mean size.", "parts_in_r²SCAN_eV": {"initial_state": 0.51, "screening": -0.33}, "alignment_and_images_included_in_r²SCAN_eV": 0.26, "reference_sites_in_r²SCAN": [{"neighbours": "4 O at 1.65 to 1.73 Å", "Bader_charge_e": 3.17}]}, {"line": "Cu 2p", "atom": "Cu2", "which": "the defect's own Cu", "neighbours_in_r²SCAN": "5 O at 1.93 to 2.21 Å, 1 Si at 2.34 Å and 1 Hf at 2.80 Å", "Bader_charge_in_r²SCAN_e": 0.67, "against": "the line of Cu_Hf(-3) in the same crystal", "shift_eV": {"r²SCAN": 2.52, "HSE06": 2.57, "PBEsol": 2.42}, "agreement_between_methods": "The three methods agree on the sign. They span 0.15 eV, or 6% of their mean size.", "parts_in_r²SCAN_eV": {"initial_state": 2.86, "screening": -0.34}, "alignment_and_images_included_in_r²SCAN_eV": 0.85, "reference_sites_in_r²SCAN": [{"neighbours": "4 O at 1.96 to 2.48 Å", "Bader_charge_e": 0.78}]}, {"line": "O 1s", "atom": "O7", "which": "the O whose bonds the defect changes most, or one of several such, which is on or near a site of its own, 1.9 Å from the nearest part of the defect", "neighbours_in_r²SCAN": "1 Si at 1.89 Å, 1 Cu at 2.05 Å and 2 Hf at 2.19 to 2.39 Å", "Bader_charge_in_r²SCAN_e": -1.42, "against": "the line of O on the same kind of site in the perfect crystal", "shift_eV": {"r²SCAN": 0.58, "HSE06": 0.56, "PBEsol": 0.56}, "shift_from_the_mean_line_of_all_its_sites_eV": {"r²SCAN": 0.33, "HSE06": 0.3, "PBEsol": 0.33}, "agreement_between_methods": "The three methods agree on the sign. They span 0.02 eV, or 4% of their mean size.", "parts_in_r²SCAN_eV": {"initial_state": 0.8, "screening": -0.22}, "alignment_and_images_included_in_r²SCAN_eV": 0.2, "reference_sites_in_r²SCAN": [{"share": 0.5, "neighbours": "4 Hf at 2.14 to 2.25 Å", "Bader_charge_e": -1.36, "shift_from_the_mean_eV": 0.24}, {"is_this_atom's": true, "share": 0.5, "neighbours": "3 Hf at 2.04 to 2.14 Å", "Bader_charge_e": -1.3, "shift_from_the_mean_eV": -0.24}]}], "structure_in_r²SCAN": {"shape": "One Si lies 0.66 Å from a 7-fold site of Hf, with 5 O at 1.67 to 1.89 Å and 1 Cu at 2.34 Å. One Cu lies between the sites, with 5 O at 1.93 to 2.21 Å, 1 Si at 2.34 Å and 1 Hf at 2.80 Å. Those two atoms are 2.34 Å apart.", "largest_force_eV_per_Å": 0.02, "triplet_above_the_closed_shell_at_this_structure_and_k_point_eV": 3.3, "nearest_and_most_shifted_atoms": {"columns": "atom, x, y and z (Å from the defect's middle), Bader charge (e), and initial-state shift (eV; Cu 2p, Hf 4f, O 1s and Si 2p) from its own site in the perfect crystal, or for one of the defect's own atoms from its reference", "rows": ["Si1 -0.323 -0.218 1.102 +3.11 +0.51", "Cu2 0.323 0.218 -1.102 +0.67 +2.86", "O3 0.282 -0.783 2.550 -1.47 +0.69", "O4 -1.796 -1.204 1.368 -1.47 +0.49", "O5 1.103 0.848 0.866 -1.44 +0.69", "O6 -1.358 1.192 1.611 -1.47 +0.48", "O7 0.485 -1.509 -0.011 -1.42 +0.80", "O8 -1.227 1.365 -1.109 -1.29 +0.22", "O9 1.088 -0.801 -2.810 -1.31 +0.54", "O10 1.633 1.761 -1.862 -1.32 +0.58", "O11 -1.815 -1.347 -1.358 -1.30 -0.46", "Hf12 -0.181 -2.332 -2.155 +2.64 +0.20", "Hf13 -0.112 2.892 -2.192 +2.65 +0.13", "Hf14 2.071 0.287 2.733 +2.65 +0.13", "Hf15 2.881 0.256 -2.597 +2.65 +0.24", "O16 -0.701 1.407 -3.621 -1.36 +0.07", "Hf17 2.364 2.428 0.046 +2.68 +0.55"]}, "references": {"Cu_Hf(-3)": "One Cu lies 0.73 Å from a 7-fold site of Hf, with 4 O at 1.96 to 2.48 Å.", "Si_Hf(0)": "One Si lies 0.52 Å from a 7-fold site of Hf, with 4 O at 1.65 to 1.73 Å."}, "primitive_cell_Å": ["5.1136 0.0000 -0.0068", "0.0000 5.1816 0.0000", "-0.8647 0.0000 5.2237"], "supercell_matrix": [[-1, 2, -1], [1, 2, 1], [2, -1, -1]], "nearest_image_Å": 12.4}, "run_times": ["r²SCAN relaxation in VASP, with core levels and a triplet's single point, 3 runs (144 to 145 atoms): 1,021 to 3,014 s each on 16 vCPUs (AMD EPYC, Intel Xeon).", "r²SCAN relaxation of the perfect cell in VASP, with core levels (144 atoms): 401 s on 16 vCPUs (AMD EPYC).", "r²SCAN single point in VASP, and its Bader charges in critic2, 4 runs (144 to 145 atoms): 394 to 543 s each on 16 vCPUs (AMD EPYC).", "r²SCAN single points without a core hole and with each, in VASP, from a semilocal warm-up, 4 runs (144 to 145 atoms): 332 to 1,578 s each on 16 vCPUs (AMD EPYC).", "HSE06 single point without a core hole, in VASP, from a semilocal warm-up, 4 runs (144 to 145 atoms): 1,545 to 2,551 s each on 16 vCPUs (AMD EPYC, Intel Xeon).", "HSE06 single point with a core hole, in VASP, from a semilocal warm-up, 7 runs (144 to 145 atoms): 1,078 to 2,329 s each on 16 vCPUs (AMD EPYC, Intel Xeon).", "PBEsol single points without a core hole and with each, in VASP, from a semilocal warm-up, 4 runs (144 to 145 atoms): 305 to 1,577 s each on 16 vCPUs (AMD EPYC, Intel Xeon).", "PBEsol single point without a core hole, in VASP, from a semilocal warm-up (144 atoms): 178 s on 16 vCPUs (AMD EPYC)."]}